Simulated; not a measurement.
{"formula": "Ga8SbAs7", "space_group": "F-43m", "property": "barrier to an ion's migration", "of": {"ion": "Ga", "charge": 3, "mechanism": "interstitial", "path": "the easiest"}, "method": {"name": "r²SCAN in a supercell, on paths from nudged elastic bands in the learned potential PET-MAD", "program": "The DFT code, with UPET 0.3.1 and ASE 3.30 for the paths", "known_error": "For insulators' own interstitials we have compared only four barriers with measurements, and plain r²SCAN was 0.2 to 0.4 eV too low for F in three fluorites, and 0.06 for Ag in AgBr."}, "notes": ["The values leave out spin–orbit coupling.", "The remaining notes are on the crystal's structure and ground state.", "With spin–orbit coupling a gap in r²SCAN is usually too narrow, so it needn't be nearer the real one than the gap without."], "caution": "The crystal's structure or ground state is in some doubt; see the notes after the results.", "values": {"barrier_eV": null}, "structure": {"cell": {"a": 11.455}, "sites": [["Ga", "16e", 0.1295, 0.1295, 0.1295], ["Ga", "16e", 0.6247, 0.6247, 0.6247], ["Sb", "4a", 0, 0, 0], ["As", "4b", 0.5, 0.5, 0.5], ["As", "24g", 0.0001, 0.25, 0.25]], "relaxed_in": "r²SCAN", "starting_structure": "an ordered model of a disordered alloy, made by putting other elements into a structure from the Materials Project or the Crystallography Open Database and relaxing it with the learned potential PET-OMat"}, "ground_state": {"method": "r²SCAN", "program": "dft", "energy_above_hull_meV_per_atom": 18, "magnetic_order": "none"}, "notes_on_the_results": {"notes": ["No barrier is given, since with the charge of Ga as a simple ion, the supercell of one of the interstitial's forms has no gap left, so either that isn't its charge or the supercell is too small.", "The search ran in the learned potential PET-MAD, in a supercell of 64 atoms that repeats every 11.5 Å, with the crystal's lattice held. The interstitial is made by adding Ga³⁺, against a uniform background charge. A real interstitial may take a lower charge than that.", "As the potential relaxes it in this supercell, without DFT, the interstitial can rest in several forms. Form A is at (0.25, 0.50, 0.00), with 4 Ga at 2.63 Å, 1 Sb at 2.90 Å and 5 As at 2.91 to 3.00 Å. Form B, which is 0.05 eV higher, is at (0.25, 0.25, 0.75), with 4 Ga at 2.62 Å and 6 As at 2.93 Å. Form C, which is 0.12 eV higher, is at (0.13, 0.13, 0.87), with 3 As at 2.53 Å and 1 Sb at 2.67 Å. Form D, which is 0.22 eV higher, is at (0.12, 0.38, 0.12), with 4 As at 2.56 Å and 6 Ga at 2.93 to 2.96 Å. In r²SCAN, form C is the lowest, and form A is 0.33 eV higher and form B is 0.48 eV higher.", "Energies are counted from the interstitial's lowest form, and the potential's values, in the same supercell, are in brackets. Those, and the lengths of the hops, come from structures that the potential relaxed and DFT didn't. The interstitial's hops calculated in r²SCAN are one from form C to form A, of 2.47 Å along ⟨111⟩, with its saddle at 0.62 eV (0.79); one from form C to form B, of 2.41 Å along ⟨111⟩, at 0.90 eV (0.76).", "The potential's own energies, on structures that it relaxed and DFT didn't, give 0.79 eV in this supercell. DFT has no energy for the saddle that limits the path, and each figure that it has fails a check, so it may be far off, and doesn't count as a value.", "In the supercell the potential has 0.79 eV for the saddle that limits its own easiest path, and on the same structures, with no atom moved, a second potential, PET-OMat, has 1.06 eV.", "The remaining notes are on the crystal's structure and ground state.", "Without spin–orbit coupling, a narrow gap in r²SCAN of a compound of Sb, Te, Hg or Tl can be too wide as well as too narrow."]}, "run_times": {"this_property": ["The learned potential PET-MAD, relaxations and nudged elastic bands for an interstitial's hops (65 atoms, at least 6 paths, minima and saddles relaxed again with 257 atoms): 95 s on 16 vCPUs (AMD EPYC).", "The learned potential PET-MAD, finite-difference Hessian to precondition DFT's steps, 5 runs (65 atoms): 45 to 77 s each on 4 vCPUs (AMD EPYC), summing to 5.7 min.", "r²SCAN single point, 10 runs (65 atoms, 4 k-points, charged cell): 28 to 46 s each on 4 vCPUs (AMD EPYC), summing to 5.9 min.", "r²SCAN single point, 2 runs (65 atoms, 4 k-points, charged cell): 21 to 22 s each on 16 vCPUs (AMD EPYC).", "Together these used 83 vCPU-minutes."]}}